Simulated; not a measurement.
{"series": "the step X–Y + H₂ → X–H + H–Y (X and Y are the bond's own atoms), at the bonds of one interface in a stack of Al₂O₃ on As-terminated In₀.₅Ga₀.₅As(001), at interface 1, the upper As-terminated (001) face of In₀.₅Ga₀.₅As under Al₂O₃", "what_changes": "the bond", "about": "These values are gathered from the members' own records, and the series may have further members that aren't given here. A pair of members is compared in the methods that have both. The methods disagree on it if two put it in opposite orders, each by more than any stated margin, and it's otherwise too close to tell if one is within that margin. Signs are counted likewise. A percentage is null where the mean size is within the margin. Agreement between methods doesn't show that they're right.", "quantities": [{"quantity": "the barrier from the start, in eV", "methods_and_checks": ["Plane-wave PAW DFT, with waves that fade out about a cutoff of 510 eV and end at 561, the one k-point (¼, ¼, ¼) and 0.01 eV of Gaussian smearing. A learned potential proposed each route, and r²SCAN and HSE06 each relaxed its ends and its elastic band, unless a member's note says otherwise. The other hybrids are single points on HSE06's path, and the other functionals on r²SCAN's. Each member has its own lowest route, so the partner atoms can differ, as well as what the series changes. A route has a start and an end. Each is this route's own local minimum, with the reactants or the products side by side, and their lowest form can lie well under it. Against 10 measured activation energies of H₂'s reaction with dangling bonds and of the H's loss, with zero-point terms, HSE06 was 0.35 eV off on average (16% of their size). That missed our marks, but beat predicting no change between like cases. The others' mean misses were: HISS 0.36 eV (17%), r²SCAN 0.39 eV (18%). At the Si and Ge of a channel, its barriers counted from H₂ in the gas were on average 0.33 eV too low (21%), and its energies to free an H atom 0.48 eV too high (18%). Some of the measured barriers count from H₂ dissolved in the oxide, which could move that first error by 0.1 eV (6%) either way. Those are all in Si, SiGe, SiC or SiO₂, and no other material's, passivant's or step's energy was checked. On Al₂O₃ on As-terminated In₀.₅Ga₀.₅As(001): Its faces' As was allowed to bond to the film's metal but not to O, which sets a large dipole. Seven As atoms there are threefold. In HSE06 the film's bands, and probably its defects' levels with them, lie 1.7 eV lower against the channel than on a cation-terminated (001) face, and the barrier for electrons is 1.1 eV in place of 2.8. Measured barriers are nearer the latter."], "members": [{"member": "one of the stack's own Al–O bonds, at Al171–O246, 1.0 Å into the amorphous Al₂O₃ from interface 1, the upper As-terminated (001) face of In₀.₅Ga₀.₅As under Al₂O₃", "note": "In HSE06 and r²SCAN no part of the molecule ends on the bond's own Al171.", "HSE06": 2.08, "HISS": 2.14, "r²SCAN": 2.21, "r²SCAN+rVV10": 2.21, "RPBE": 2.21}, {"member": "one of the stack's own Al–O bonds, at Al179–O201, 1.7 Å into the amorphous Al₂O₃ from interface 1, the upper As-terminated (001) face of In₀.₅Ga₀.₅As under Al₂O₃", "note": "In HSE06 and r²SCAN an atom over 5 Å away moves by over 0.4 Å between the ends, so the energies may include a change in the stack itself.", "HSE06": 0.92, "HISS": 1.13, "r²SCAN": 0.97, "r²SCAN+rVV10": 0.96, "RPBE": 0.84}], "agreement": {"margin": 0.05, "all methods": {"on_each_member's_sign": {"agree": 2, "disagree": 0}, "on_each_pair's_order": {"agree": 1, "disagree": 0}}, "HISS against HSE06": {"on_each_member's_sign": {"agree": 2, "disagree": 0}, "on_each_pair's_order": {"agree": 1, "disagree": 0}, "mean_difference": 0.135, "mean_absolute_difference_as_percent_of_the_mean_size": 9.0, "mean_absolute_difference_in_changes_between_members_as_percent_of_their_mean_size": 12.9}, "r²SCAN against HSE06": {"on_each_member's_sign": {"agree": 2, "disagree": 0}, "on_each_pair's_order": {"agree": 1, "disagree": 0}, "mean_difference": 0.09, "mean_absolute_difference_as_percent_of_the_mean_size": 6.0, "mean_absolute_difference_in_changes_between_members_as_percent_of_their_mean_size": 6.9}, "r²SCAN+rVV10 against HSE06": {"on_each_member's_sign": {"agree": 2, "disagree": 0}, "on_each_pair's_order": {"agree": 1, "disagree": 0}, "mean_difference": 0.085, "mean_absolute_difference_as_percent_of_the_mean_size": 5.7, "mean_absolute_difference_in_changes_between_members_as_percent_of_their_mean_size": 7.8}, "RPBE against HSE06": {"on_each_member's_sign": {"agree": 2, "disagree": 0}, "on_each_pair's_order": {"agree": 1, "disagree": 0}, "mean_difference": 0.025, "mean_absolute_difference_as_percent_of_the_mean_size": 7.0, "mean_absolute_difference_in_changes_between_members_as_percent_of_their_mean_size": 18.1}}}, {"quantity": "the reverse barrier, in eV", "methods_and_checks": ["Plane-wave PAW DFT, with waves that fade out about a cutoff of 510 eV and end at 561, the one k-point (¼, ¼, ¼) and 0.01 eV of Gaussian smearing. A learned potential proposed each route, and r²SCAN and HSE06 each relaxed its ends and its elastic band, unless a member's note says otherwise. The other hybrids are single points on HSE06's path, and the other functionals on r²SCAN's. Each member has its own lowest route, so the partner atoms can differ, as well as what the series changes. A route has a start and an end. Each is this route's own local minimum, with the reactants or the products side by side, and their lowest form can lie well under it. Against 10 measured activation energies of H₂'s reaction with dangling bonds and of the H's loss, with zero-point terms, HSE06 was 0.35 eV off on average (16% of their size). That missed our marks, but beat predicting no change between like cases. The others' mean misses were: HISS 0.36 eV (17%), r²SCAN 0.39 eV (18%). At the Si and Ge of a channel, its barriers counted from H₂ in the gas were on average 0.33 eV too low (21%), and its energies to free an H atom 0.48 eV too high (18%). Some of the measured barriers count from H₂ dissolved in the oxide, which could move that first error by 0.1 eV (6%) either way. Those are all in Si, SiGe, SiC or SiO₂, and no other material's, passivant's or step's energy was checked. On Al₂O₃ on As-terminated In₀.₅Ga₀.₅As(001): Its faces' As was allowed to bond to the film's metal but not to O, which sets a large dipole. Seven As atoms there are threefold. In HSE06 the film's bands, and probably its defects' levels with them, lie 1.7 eV lower against the channel than on a cation-terminated (001) face, and the barrier for electrons is 1.1 eV in place of 2.8. Measured barriers are nearer the latter."], "members": [{"member": "one of the stack's own Al–O bonds, at Al171–O246, 1.0 Å into the amorphous Al₂O₃ from interface 1, the upper As-terminated (001) face of In₀.₅Ga₀.₅As under Al₂O₃", "note": "In HSE06 and r²SCAN no part of the molecule ends on the bond's own Al171.", "HSE06": 0.23, "HISS": 0.21, "r²SCAN": 0.28, "r²SCAN+rVV10": 0.29, "RPBE": 0.33}, {"member": "one of the stack's own Al–O bonds, at Al179–O201, 1.7 Å into the amorphous Al₂O₃ from interface 1, the upper As-terminated (001) face of In₀.₅Ga₀.₅As under Al₂O₃", "note": "In HSE06 and r²SCAN an atom over 5 Å away moves by over 0.4 Å between the ends, so the energies may include a change in the stack itself.", "HSE06": 1.63, "HISS": 1.82, "r²SCAN": 1.55, "r²SCAN+rVV10": 1.52, "RPBE": 1.31}], "agreement": {"margin": 0.05, "all methods": {"on_each_member's_sign": {"agree": 2, "disagree": 0}, "on_each_pair's_order": {"agree": 1, "disagree": 0}}, "HISS against HSE06": {"on_each_member's_sign": {"agree": 2, "disagree": 0}, "on_each_pair's_order": {"agree": 1, "disagree": 0}, "mean_difference": 0.085, "mean_absolute_difference_as_percent_of_the_mean_size": 11.3, "mean_absolute_difference_in_changes_between_members_as_percent_of_their_mean_size": 15.0}, "r²SCAN against HSE06": {"on_each_member's_sign": {"agree": 2, "disagree": 0}, "on_each_pair's_order": {"agree": 1, "disagree": 0}, "mean_difference": -0.015, "mean_absolute_difference_as_percent_of_the_mean_size": 7.0, "mean_absolute_difference_in_changes_between_members_as_percent_of_their_mean_size": 9.3}, "r²SCAN+rVV10 against HSE06": {"on_each_member's_sign": {"agree": 2, "disagree": 0}, "on_each_pair's_order": {"agree": 1, "disagree": 0}, "mean_difference": -0.025, "mean_absolute_difference_as_percent_of_the_mean_size": 9.1, "mean_absolute_difference_in_changes_between_members_as_percent_of_their_mean_size": 12.1}, "RPBE against HSE06": {"on_each_member's_sign": {"agree": 2, "disagree": 0}, "on_each_pair's_order": {"agree": 1, "disagree": 0}, "mean_difference": -0.11, "mean_absolute_difference_as_percent_of_the_mean_size": 22.6, "mean_absolute_difference_in_changes_between_members_as_percent_of_their_mean_size": 30.0}}}, {"quantity": "the reaction energy, in eV", "methods_and_checks": ["Plane-wave PAW DFT, with waves that fade out about a cutoff of 510 eV and end at 561, the one k-point (¼, ¼, ¼) and 0.01 eV of Gaussian smearing. A learned potential proposed each route, and r²SCAN and HSE06 each relaxed its ends and its elastic band, unless a member's note says otherwise. The other hybrids are single points on HSE06's path, and the other functionals on r²SCAN's. Each member has its own lowest route, so the partner atoms can differ, as well as what the series changes. A route has a start and an end. Each is this route's own local minimum, with the reactants or the products side by side, and their lowest form can lie well under it. Against 10 measured activation energies of H₂'s reaction with dangling bonds and of the H's loss, with zero-point terms, HSE06 was 0.35 eV off on average (16% of their size). That missed our marks, but beat predicting no change between like cases. The others' mean misses were: HISS 0.36 eV (17%), r²SCAN 0.39 eV (18%). At the Si and Ge of a channel, its barriers counted from H₂ in the gas were on average 0.33 eV too low (21%), and its energies to free an H atom 0.48 eV too high (18%). Some of the measured barriers count from H₂ dissolved in the oxide, which could move that first error by 0.1 eV (6%) either way. Those are all in Si, SiGe, SiC or SiO₂, and no other material's, passivant's or step's energy was checked. On Al₂O₃ on As-terminated In₀.₅Ga₀.₅As(001): Its faces' As was allowed to bond to the film's metal but not to O, which sets a large dipole. Seven As atoms there are threefold. In HSE06 the film's bands, and probably its defects' levels with them, lie 1.7 eV lower against the channel than on a cation-terminated (001) face, and the barrier for electrons is 1.1 eV in place of 2.8. Measured barriers are nearer the latter."], "members": [{"member": "one of the stack's own Al–O bonds, at Al171–O246, 1.0 Å into the amorphous Al₂O₃ from interface 1, the upper As-terminated (001) face of In₀.₅Ga₀.₅As under Al₂O₃", "note": "In HSE06 and r²SCAN no part of the molecule ends on the bond's own Al171.", "HSE06": 1.85, "HISS": 1.93, "r²SCAN": 1.94, "r²SCAN+rVV10": 1.92, "RPBE": 1.88}, {"member": "one of the stack's own Al–O bonds, at Al179–O201, 1.7 Å into the amorphous Al₂O₃ from interface 1, the upper As-terminated (001) face of In₀.₅Ga₀.₅As under Al₂O₃", "note": "In HSE06 and r²SCAN an atom over 5 Å away moves by over 0.4 Å between the ends, so the energies may include a change in the stack itself.", "HSE06": -0.71, "HISS": -0.69, "r²SCAN": -0.58, "r²SCAN+rVV10": -0.56, "RPBE": -0.47}], "agreement": {"margin": 0.05, "all methods": {"on_each_member's_sign": {"agree": 2, "disagree": 0}, "on_each_pair's_order": {"agree": 1, "disagree": 0}}, "HISS against HSE06": {"on_each_member's_sign": {"agree": 2, "disagree": 0}, "on_each_pair's_order": {"agree": 1, "disagree": 0}, "mean_difference": 0.05, "mean_absolute_difference_as_percent_of_the_mean_size": 3.9, "mean_absolute_difference_in_changes_between_members_as_percent_of_their_mean_size": 2.3}, "r²SCAN against HSE06": {"on_each_member's_sign": {"agree": 2, "disagree": 0}, "on_each_pair's_order": {"agree": 1, "disagree": 0}, "mean_difference": 0.11, "mean_absolute_difference_as_percent_of_the_mean_size": 8.6, "mean_absolute_difference_in_changes_between_members_as_percent_of_their_mean_size": 1.6}, "r²SCAN+rVV10 against HSE06": {"on_each_member's_sign": {"agree": 2, "disagree": 0}, "on_each_pair's_order": {"agree": 1, "disagree": 0}, "mean_difference": 0.11, "mean_absolute_difference_as_percent_of_the_mean_size": 8.6, "mean_absolute_difference_in_changes_between_members_as_percent_of_their_mean_size": 3.1}, "RPBE against HSE06": {"on_each_member's_sign": {"agree": 2, "disagree": 0}, "on_each_pair's_order": {"agree": 1, "disagree": 0}, "mean_difference": 0.135, "mean_absolute_difference_as_percent_of_the_mean_size": 10.5, "mean_absolute_difference_in_changes_between_members_as_percent_of_their_mean_size": 8.2}}}, {"quantity": "the top's height over the separated reactants, with the site neutral, any molecule in the gas and any carrier at the band edge of In₀.₅Ga₀.₅As, in eV", "methods_and_checks": ["Plane-wave PAW DFT, with waves that fade out about a cutoff of 510 eV and end at 561, the one k-point (¼, ¼, ¼) and 0.01 eV of Gaussian smearing. A learned potential proposed each route, and r²SCAN and HSE06 each relaxed its ends and its elastic band, unless a member's note says otherwise. The other hybrids are single points on HSE06's path, and the other functionals on r²SCAN's. Each member has its own lowest route, so the partner atoms can differ, as well as what the series changes. A route has a start and an end. Each is this route's own local minimum, with the reactants or the products side by side, and their lowest form can lie well under it. Against 10 measured activation energies of H₂'s reaction with dangling bonds and of the H's loss, with zero-point terms, HSE06 was 0.35 eV off on average (16% of their size). That missed our marks, but beat predicting no change between like cases. The others' mean misses were: HISS 0.36 eV (17%), r²SCAN 0.39 eV (18%). At the Si and Ge of a channel, its barriers counted from H₂ in the gas were on average 0.33 eV too low (21%), and its energies to free an H atom 0.48 eV too high (18%). Some of the measured barriers count from H₂ dissolved in the oxide, which could move that first error by 0.1 eV (6%) either way. Those are all in Si, SiGe, SiC or SiO₂, and no other material's, passivant's or step's energy was checked. On Al₂O₃ on As-terminated In₀.₅Ga₀.₅As(001): Its faces' As was allowed to bond to the film's metal but not to O, which sets a large dipole. Seven As atoms there are threefold. In HSE06 the film's bands, and probably its defects' levels with them, lie 1.7 eV lower against the channel than on a cation-terminated (001) face, and the barrier for electrons is 1.1 eV in place of 2.8. Measured barriers are nearer the latter."], "members": [{"member": "one of the stack's own Al–O bonds, at Al171–O246, 1.0 Å into the amorphous Al₂O₃ from interface 1, the upper As-terminated (001) face of In₀.₅Ga₀.₅As under Al₂O₃", "note": "In HSE06 and r²SCAN no part of the molecule ends on the bond's own Al171.", "HSE06": 2.25, "HISS": 2.26, "r²SCAN": 2.33, "r²SCAN+rVV10": 2.22, "RPBE": 2.64}, {"member": "one of the stack's own Al–O bonds, at Al179–O201, 1.7 Å into the amorphous Al₂O₃ from interface 1, the upper As-terminated (001) face of In₀.₅Ga₀.₅As under Al₂O₃", "note": "In HSE06 and r²SCAN an atom over 5 Å away moves by over 0.4 Å between the ends, so the energies may include a change in the stack itself.", "HSE06": 1.76, "HISS": 1.82, "r²SCAN": 1.78, "r²SCAN+rVV10": 1.69, "RPBE": 2.13}], "agreement": {"margin": 0.05, "all methods": {"on_each_member's_sign": {"agree": 2, "disagree": 0}, "on_each_pair's_order": {"agree": 1, "disagree": 0}}, "HISS against HSE06": {"on_each_member's_sign": {"agree": 2, "disagree": 0}, "on_each_pair's_order": {"agree": 1, "disagree": 0}, "mean_difference": 0.035, "mean_absolute_difference_as_percent_of_the_mean_size": 1.7, "mean_absolute_difference_in_changes_between_members_as_percent_of_their_mean_size": 10.2}, "r²SCAN against HSE06": {"on_each_member's_sign": {"agree": 2, "disagree": 0}, "on_each_pair's_order": {"agree": 1, "disagree": 0}, "mean_difference": 0.05, "mean_absolute_difference_as_percent_of_the_mean_size": 2.5, "mean_absolute_difference_in_changes_between_members_as_percent_of_their_mean_size": 12.2}, "r²SCAN+rVV10 against HSE06": {"on_each_member's_sign": {"agree": 2, "disagree": 0}, "on_each_pair's_order": {"agree": 1, "disagree": 0}, "mean_difference": -0.05, "mean_absolute_difference_as_percent_of_the_mean_size": 2.5, "mean_absolute_difference_in_changes_between_members_as_percent_of_their_mean_size": 8.2}, "RPBE against HSE06": {"on_each_member's_sign": {"agree": 2, "disagree": 0}, "on_each_pair's_order": {"agree": 1, "disagree": 0}, "mean_difference": 0.38, "mean_absolute_difference_as_percent_of_the_mean_size": 19.0, "mean_absolute_difference_in_changes_between_members_as_percent_of_their_mean_size": 4.1}}}]}